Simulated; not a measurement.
{"formula": "Y6Pd2Ag", "space_group": "Immm", "property": "electric field gradients and quadrupole couplings", "method": {"name": "r²SCAN", "program": "our DFT code", "known_error": "In our tests on 74 crystals, 83 quadrupole couplings of various elements lay typically 10% from the measured ones, and within 25% four times in five, though small ones can be far off."}, "notes": ["The gradients are for atoms at rest. Vzz is the tensor's principal value of largest size. A coupling is the size of eQVzz/h, for the isotope's tabulated quadrupole moment Q (Stone, IAEA, INDC(NDS)-0833, 2021). A site's number counts its element's sites in the structure's order."], "caution": "Some of these results are doubtful; see the notes after them.", "structure": {"cell": {"a": 9.47, "b": 9.743, "c": 10.259}, "sites": [["Y", "8l", 0, 0.31, 0.2391], ["Y", "8m", 0.1992, 0, 0.1705], ["Y", "8n", 0.2852, 0.321, 0], ["Pd", "4g", 0, 0.1579, 0], ["Pd", "4i", 0, 0, 0.3674], ["Ag", "2b", 0, 0.5, 0.5], ["Ag", "2d", 0.5, 0, 0.5]], "relaxed_in": "r²SCAN", "starting_structure": "a calculated one from the Alexandria database"}, "values": {"sites": {"Y1": {"Vzz_1e21_V_per_m2": 4.4, "asymmetry": 0.64}, "Y2": {"Vzz_1e21_V_per_m2": 2.7, "asymmetry": 0.69}, "Y3": {"Vzz_1e21_V_per_m2": -5.7, "asymmetry": 0.17}, "Pd1": {"Vzz_1e21_V_per_m2": 11.9, "asymmetry": 0.7, "Vzz_axis": "along c", "isotope": "105Pd", "quadrupole_coupling_size_MHz": 190, "highest_NQR_line_MHz": 52.8}, "Pd2": {"Vzz_1e21_V_per_m2": -11.2, "asymmetry": 0.87, "Vzz_axis": "along b", "isotope": "105Pd", "quadrupole_coupling_size_MHz": 178, "highest_NQR_line_MHz": 48.1}, "Ag1": {"Vzz_1e21_V_per_m2": 1.66, "asymmetry": 0.2}, "Ag2": {"Vzz_1e21_V_per_m2": 5.46, "asymmetry": 0.91}}}, "ground_state": {"method": "r²SCAN", "program": "our DFT code", "energy_above_hull_meV_per_atom": 20, "magnetic_order": "none"}, "notes_on_the_results": {"notes": ["By Löwdin's projections, Pd1's d orbitals hold 9.31 electrons, and dxy + dx²−y² − (dxz + dyz)/2 − dz² is +0.01, with z along the axis of Vzz; Pd2's d orbitals hold 9.30 electrons, and dxy + dx²−y² − (dxz + dyz)/2 − dz² is −0.02, with z along the axis of Vzz. These counts move charge from anions to cations, so they compare only between sites with like neighbours, and to about 0.03 electron. A positive imbalance makes Vzz more positive, but uneven p orbitals, which aren't counted, often outweigh it.", "The gradient at Pd1 and Pd2 is what is left of large parts that cancel. In our repeats of gradients over 0.3 × 10²¹ V/m² that passed our other checks, our DFT code's and VASP's sizes differed by over a quarter at 3 of 36 sites of Pd and 12 of 55 of Pt.", "At Y1, Y2, Y3, Ag1 and Ag2, a coarser mesh of k-points may change the gradient by up to a quarter, or by 0.04 × 10²¹ V/m² where it is small.", "Where the asymmetry is near 1, Vzz's sign and axis say little."]}, "run_times": {"this_property": ["Our DFT code, r²SCAN single point with electric field gradients, 2 runs (18 atoms): 24 s (192 k-points) and 48 s (500 k-points) on 16 vCPUs (Intel Xeon).", "Our DFT code, r²SCAN single point (18 atoms, 192 k-points): 21 s on 16 vCPUs (AMD EPYC).", "Together these used 25 vCPU-minutes."]}}